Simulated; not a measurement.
{"formula": "In5Sn", "space_group": "C2/m", "property": "relaxed structure and formation energy", "method": {"name": "r²SCAN", "program": "dft", "known_error": "On alloys and other crystals with few anions or none in our tests, it missed measured formation enthalpies by 0.05 eV per atom and volumes by 1.5% on average. Its competing phases and elements may have used any of our builds. Put on one zero, their energies agreed within 0.13 meV per atom in nine of ten, but about one magnetic run in fifty ended in another state."}, "notes": ["A learned potential took the relaxation's first steps, and DFT finished it. No distortion of lower symmetry was looked for, except any that an order of spins or orbitals brings, so the crystal may be unstable against one.", "The hull is built from a list of measured and predicted phases of these elements, in the same method. Most of those were relaxed by a learned potential and then loosely by DFT, which in a few left the potential's cell as it was.", "The states at the Fermi level are averaged over about 0.1 eV.", "A label such as In1 counts that element's sites, in the structure's order.", "The formation energy is relative to tetragonal In and grey Sn.", "r²SCAN puts grey tin, the reference for Sn, about 0.1 eV per atom too far below white tin, the metal (against the real difference in Mehl et al., arXiv:2010.07168). So a metal's formation energy can be about 0.1 eV too high for each Sn atom, as our fit to measured intermetallics also finds, with a wide scatter. That changes its energy above the hull only where elemental Sn is a competing phase."], "caution": "Some of these results are doubtful; see the notes after them.", "values": {"formation_energy_eV_per_atom": 0.021, "energy_above_hull_meV_per_atom": 38, "cohesive_energy_eV_per_atom": 2.52, "band_gap_eV": 0.0, "states_at_fermi_level_per_eV_per_atom": 0.43, "unenhanced_sommerfeld_coefficient_mJ_per_K2_per_mol_of_atoms": 1.0, "density_g_per_cm3": 7.09, "volume_Å3_per_atom": 27.04, "magnetic_order": "none", "formation_energy_with_spin_orbit_eV_per_atom": 0.02, "band_gap_with_spin_orbit_eV": 0.0, "states_at_fermi_level_with_spin_orbit_per_eV_per_atom": 0.43, "dimensions_of_bonding": 3, "is_polar": false, "nearest_neighbours_Å": {"In–In": 3.06, "In–Sn": 3.06}, "neighbours": {"In1": "2 Sn at 3.06 Å and 6 In (4 at 3.20 and 2 at 3.31 Å)", "In2": "8 In at 3.06 to 3.31 Å [hexagonal bipyramid]", "In3": "5 In (2 at 3.06, 2 at 3.19 and 1 at 3.32 Å) and 3 Sn (2 at 3.21 and 1 at 3.29 Å)", "Sn": "8 In (2 at 3.06, 4 at 3.21 and 2 at 3.29 Å) [hexagonal bipyramid]"}, "lowest_mixture_of_other_formulas": [{"formula": "In", "space_group": "Cmce", "share_of_atoms": 0.833, "formation_energy_eV_per_atom": -0.019, "lies_below_the_elements_reference": true, "structure_is_by_analogy": true}, {"formula": "Sn", "share_of_atoms": 0.167}], "energy_above_that_mixture_meV_per_atom": 38}, "structure": {"cell": {"a": 5.485, "b": 9.904, "c": 7.286, "beta": 124.93}, "sites": [["In", "2a", 0, 0, 0], ["In", "4g", 0, 0.3339, 0], ["In", "4h", 0, 0.1677, 0.5], ["Sn", "2d", 0, 0.5, 0.5]], "relaxed_in": "r²SCAN", "before_relaxation": {"source": "a calculated one from the Alexandria database", "space_group": "C2/m", "cell": {"a": 6.093, "b": 9.729, "c": 6.035, "beta": 113.85}, "sites": [["In", "2a", 0, 0, 0], ["In", "4g", 0, 0.3343, 0], ["In", "4h", 0, 0.1656, 0.5], ["Sn", "2d", 0, 0.5, 0.5]]}}, "notes_on_the_results": {"notes": ["The values with spin–orbit coupling rest on a further run, with no atom moved. All the others leave it out. The coupling's change in the states at the Fermi level is only rough, above all near a band's edge, since its tetrahedra aren't corrected for the bands' curvature.", "The crystal's relaxation moved far from the starting structure.", "Another structure of this formula, one from Alexandria in space group C2/m too, with much the same sites but 2% smaller in volume, lies 17 meV per atom above the crystal.", "No moments survive from a start with parallel spins."]}, "run_times": {"relaxation_and_ground_state": ["The learned potential PET-MAD, first guess at the structure, which DFT may not use (6 atoms): 14 s on 4 vCPUs (AMD EPYC).", "r²SCAN single point, 3 runs (6 atoms): from 9 s (216 k-points, light settings) to 14 s (216 k-points, spin-polarised, light settings) on 4 vCPUs (AMD EPYC), summing to 33 s.", "r²SCAN relaxation, 3 runs (6 atoms): from 16 s (240 k-points, 9 steps) to 22 s (576 k-points, 8 steps) on 16 vCPUs (AMD EPYC), summing to 59 s.", "r²SCAN single point with band energies (6 atoms, 294 k-points, bands at 414 k-points): 11 s on 16 vCPUs (AMD EPYC).", "r²SCAN single point with density of states (6 atoms, 108 k-points, 864-point k-mesh for the density of states): 8 s on 16 vCPUs (AMD EPYC).", "r²SCAN+SOC single point with density of states (6 atoms, 108 k-points, 864-point k-mesh for the density of states): 28 s on 16 vCPUs (AMD EPYC).", "Together these used 31 vCPU-minutes."]}}